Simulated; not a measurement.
{"formula": "CsCeP2S6", "space_group": "P2_1/c", "property": "effective masses", "method": {"name": "r²SCAN+rVV10 without spin–orbit coupling or phonons, as the bare bands' conductivity masses, averaged over each edge's carriers at 300 K", "program": "The DFT code and BoltzTraP2 26.3.1"}, "notes": ["A carrier's mass is the harmonic mean over directions.", "The distance to the next band is the least at one k-point, among the states within 0.1 eV of the edge.", "The masses are averaged over magnetic domains.", "A density-of-states mass is that of one band with both spins which would hold as many carriers.", "The moments are held in their order, which a real crystal may have lost at 300 K. Another order, even of nearly the same energy, can halve or double a heavy mass.", "Values are capped at 50 mₑ. A heavier mass is only rough, and the interpolation's noise can make it far too light.", "Coordinates of k are in the reciprocal axes of the conventional cell.", "The remaining notes are on the crystal's structure and ground state.", "One compound that might be among its lowest competing phases, Cs₃Ce₅P₆S₂₄ (structure by analogy, space group Cc, with 76 atoms in its primitive cell), went uncalculated, so the energy above the hull may be too low.", "r²SCAN leaves the 4f electron of trivalent Ce at the Fermi level, which can make an insulator a metal. A partly filled 4f shell has several states in r²SCAN, and a calculation can end in one that is up to 0.1 eV per atom above the lowest.", "r²SCAN+rVV10 can choose the wrong magnetic order, or give one to a crystal that really has none."], "caution": "Some of these results are doubtful; see the notes after them.", "structure": {"cell": {"a": 12.64, "b": 7.486, "c": 11.47, "beta": 107.29}, "sites": [["Cs", "4e", 0.1097, 0.065, 0.363], ["Ce", "4e", 0.362, 0.602, 0.6037], ["P", "4e", 0.2307, 0.6268, 0.2863], ["P", "4e", 0.3382, 0.0966, 0.7618], ["S", "4e", 0.1402, 0.5318, 0.389], ["S", "4e", 0.1534, 0.7231, 0.1182], ["S", "4e", 0.2414, 0.2212, 0.1505], ["S", "4e", 0.3416, 0.6891, 0.8773], ["S", "4e", 0.414, 0.1858, 0.9335], ["S", "4e", 0.4495, 0.5253, 0.1899]], "relaxed_in": "r²SCAN+rVV10", "starting_structure": "a measured one from the Crystallography Open Database"}, "values": {"electron_mass_mₑ": "over 50", "electron_masses_by_direction_mₑ": {"along c": "over 50", "along b": "over 50", "normal to the bc plane": "over 50"}, "electron_density_of_states_mass_mₑ": 18, "effective_density_of_conduction_states_at_300_K_per_cm3": 2e+21, "conduction_bottom_at": "zone-boundary point k = (0.5, 0.5, 0)", "distance_to_the_next_conduction_band_of_its_spin_eV": 0.0, "distance_to_the_conduction_bottom_of_the_other_spin_eV": 0.04, "hole_mass_mₑ": "over 50", "hole_masses_by_direction_mₑ": {"along b": "over 50", "at 7° from c": "over 50", "at 7° from the normal to the bc plane": "over 50"}, "hole_density_of_states_mass_mₑ": 21, "effective_density_of_valence_states_at_300_K_per_cm3": 2.4e+21, "valence_top_at": "zone-boundary point k = (0.5, 0, 0)", "distance_to_the_next_valence_band_of_its_spin_eV": 0.0, "distance_to_the_valence_top_of_the_other_spin_eV": 0.01}, "ground_state": {"method": "r²SCAN+rVV10", "program": "dft", "energy_above_hull_meV_per_atom": 0, "magnetic_order": "ferrimagnetic", "kind_of_order_is_decided_in_this_method": false}, "notes_on_the_results": {"notes": ["The conduction band comes within 0.02 eV of its bottom at the zone-boundary point k = (0.5, 0, 0) too.", "Electrons, whose edge lies at the zone-boundary point k = (0.5, 0.5, 0): 240 mₑ along c, 970 along b and 13000 normal to the bc plane, with a harmonic mean of 560. Their band comes within 0.02 eV of that edge at the zone-boundary point k = (0.5, 0, 0), where the gap counts as direct. Their density-of-states mass, that of one band with both spins which would hold as many carriers as all their valleys do, is 18.3 mₑ. At the edge's own wavevector, the next band of its spin lies 0.04 eV higher. Among the states within 0.1 eV of the edge, that vertical distance falls to zero. The other spin's edge lies about 0.04 eV higher.", "Holes, whose edge lies at the zone-boundary point k = (0.5, 0, 0): 610 mₑ along b, 2100 at 7° from c and 6500 at 7° from the normal to the bc plane, with a harmonic mean of 1300. Their density-of-states mass, that of one band with both spins which would hold as many carriers as all their valleys do, is 21.0 mₑ. At the edge's own wavevector, the next band of its spin lies 0.01 eV lower. Among the states within 0.1 eV of the edge, that vertical distance falls to zero. The other spin's edge lies about 0.01 eV lower.", "HSE06 puts the conduction bottom at Γ, so the electrons' masses may differ from these.", "HSE06 puts the valence top at Γ, so the holes' masses may differ from these.", "The gap of these bands, 0.99 eV, is well under HSE06's, 3.86, so their edges may be other states than the real ones, or have other shapes.", "The conduction band may be cerium's 4f, which r²SCAN misplaces.", "The remaining notes are on the crystal's structure and ground state.", "The magnetic order is undecided, since the lowest states are too close to rank with confidence.", "Beside the open 4f shell of trivalent Ce, the gap in r²SCAN+rVV10 usually opens at the 4f levels, and one of this size was typically a third of HSE06's in our tests."], "on_the_method": {"known_error": "We have no test on magnets or on bands as narrow as its electrons' and holes', whose masses depend strongly on the functional, and whose real carriers often hop as small polarons."}}, "run_times": {"this_property": ["r²SCAN+rVV10 single point with band energies, 4 runs (40 atoms, 50 k-points, spin-polarised): from 4.0 min (bands at 28 k-points) to 12 min (bands at 320 k-points) on 16 vCPUs (AMD EPYC), summing to 31 min.", "BoltzTraP2, band interpolation and Boltzmann transport (40 atoms, 16 bands, 28 irreducible k-points): 4 s on 4 vCPUs (AMD EPYC).", "Together these used 8.2 vCPU-hours."]}}